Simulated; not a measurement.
{"material": "A free film of polar orthorhombic (Pca2₁) HfO2 with (101) faces, 8 layers of cations thick, at its crystal's own lattice, with 1 × (O replaced by N on the polarisation's positive face and H⁺ added on its negative one) in the cell", "series": ["A free film of polar orthorhombic (Pca2₁) HfO2 with (101) faces, 8 layers of cations thick, at its crystal's own lattice. What changes is what cancels the polarisation's bound charge.", "A free film of a compound in the phase polar orthorhombic (Pca2₁) with (101) faces, 8 layers of cations thick, at its crystal's own lattice, with 1 × (O replaced by N on the polarisation's positive face and H⁺ added on its negative one) in the cell. What changes is the compound."], "method": "Plane-wave PAW DFT in VASP 6.6.1, with static nuclei and a 600 eV cutoff, on a neutral periodic film of Hf16O31HN with 14 Å of vacuum and a dipole correction. It was cut from the crystal's r²SCAN+rVV10 structure (indexed on a cell of 5.225, 5.015 and 5.038 Å at 90.0°, 90.0° and 90.0°), with a face of 5.015 × 7.258 Å at 90.0°. Energies are on a 2×1 k-mesh that is shifted off Γ. Levels are on a 2×2 one with Γ, which can miss a band's edge, and so are HSE06's energies, as differences from r²SCAN+rVV10's. One-shot HSE06 is HSE06's energy and levels on r²SCAN+rVV10's orbitals, without self-consistency. There is no vibrational energy, substrate or electrode. The learned potential PET-MAD, with an electrostatic term of ours, relaxed 801 arrangements of a face on 1 cut of the crystal, with the inside held, and then 45 whole films. It also relaxed 1 start made from the forms that like films take at another thickness or strain, in a smaller cell or in a like compound. With steps from PET-MAD, r²SCAN+rVV10 relaxed 2 structures, and this is the lowest that keeps the phase. The others ended +0.05 eV from it. No larger cell was searched, and no other phase unless this film or a like one fell into it. Every atom was free, with no symmetry. The other functionals' values are single points on that structure and on its crystal's. By our own marks, a film keeps its phase if at most a twentieth of its middle layers' bonds break, as few are new, and as vectors they lie within 0.35 Å of the crystal's on average. A bond that moves by over 1.2 Å counts as broken.", "known_errors": ["We have no measured energy for this sort of ending.", "The crystals' ionisation energies in HSE06, one-shot or self-consistent, against 9 from photoemission on oxides and GaN: 7% off on average (our mark is 10%), and 3 are too large in size; the changes between them are 71% off (mark 50%), and 24 of 27 go the right way. This missed our marks.", "A search with twice the effort, from another seed, found a lower form, by over 0.02 J/m², in 3 of 34 films with an ending or moved ions that keep their phase. The largest gain was 0.09 J/m², or 8% of their mean surface energy.", "The records give the forms so found, but a film with no such start may have missed as much.", "With hydrogen on the faces, the levels depend on which of several nearly tied arrangements is lowest. In 33 of our first 94 watered films with several forms, those within 0.1 eV of each other differed by over 0.5 eV in the vacuum's step, and by up to 1.9 eV, or 30% of an ionisation energy.", "In PBEsol, Quantum ESPRESSO's energies for each area differ from VASP's by 1.1% on average, in 82 of our bare films.", "On average over the 348 of our bare HfO2 films that had both, one-shot HSE06 differs from self-consistent HSE06 by 0.3% in the energy for each area, +0.05 eV (+0.6%) in the ionisation energy and +0.13 eV (+2.5%) in the gap.", "Another code, our DFT code, with its own PAW files, puts the polar, antipolar and tetragonal crystals' r²SCAN+rVV10 energies over the monoclinic's within 2.1 meV per cation of VASP's, and within 3.5%."], "doubts": ["Some of these results are doubtful; see the notes after them."], "thickness_at_the_crystal's_density_nm": 1.45, "r²SCAN+rVV10_phase": "Of the 81 bonds that its middle has as cut, it has broken 0, and it has made 0 new. As vectors they lie 0.08 Å from the crystal's. The coordination there is 6.8. So it keeps its phase.", "energies": {"about": "The film's energy over that of its crystal and the gases, for the area of its two faces, so it's their mean. The cell takes up 1 NH3 and gives off 1 H2O, as free molecules at 0 K.", "surface_energy_J_per_m2": {"r²SCAN+rVV10": 2.356, "r²SCAN": 2.098, "PBEsol": 1.944, "LDA": 2.198, "one-shot HSE06": 1.919, "HSE06": 1.912, "spread_as_percent_of_the_main_value": 19}, "the_compound's_usual_phase": "monoclinic (P2₁/c)", "the_film's_energy_over_that_phase's_crystal_and_the_gases_meV_per_cation": {"r²SCAN+rVV10": 713.7, "r²SCAN": 657.4, "PBEsol": 612.2, "LDA": 672.8, "one-shot HSE06": 616.8, "HSE06": 615.5}, "its_own_crystal's_part_of_that_meV_per_cation": {"r²SCAN+rVV10": 44.8, "r²SCAN": 61.7, "PBEsol": 60.0, "LDA": 48.6, "one-shot HSE06": 71.9, "HSE06": 72.4}, "energy_of_the_change_from_the_bare_film_eV": {"for": "each pair of charges", "r²SCAN+rVV10": -0.063, "r²SCAN": -0.001, "PBEsol": -0.115, "LDA": -0.036, "one-shot HSE06": -0.055, "HSE06": -0.048, "methods_agree_on_the_sign": "too close to tell"}}, "r²SCAN+rVV10_stress": {"about": "The film's stress beyond its crystal's, as the mean of its two faces. It's positive where a face would shrink, and x is along the cell's first axis.", "surface_stress_N_per_m": {"xx": -0.49, "yy": 4.33, "xy": -0.38}}, "r²SCAN+rVV10_polarisation": {"the_crystal's_bound_charge_by_formal_charges": "0.91 e on each face of the cell (40 μC/cm²), positive on the bottom", "opposite_charge_of_the_moved_ions_e": 1, "cations'_mean_shift_against_the_anions_along_x_y_and_the_normal_A": {"in_the_crystal": [0.0, -0.199, -0.207], "in_the_film's_middle": [0.002, -0.196, -0.228]}, "about_that_shift": "The film's is the crystal's, plus the mean change in each middle cation's offset from the centre of the 8 anions that are its nearest in the unstrained crystal.", "that_shift_in_the_middle_along_the_crystal's_as_percent_of_it": 105}, "levels_eV": {"the_top's_vacuum_over_the_bottom's": {"r²SCAN+rVV10": -0.75, "r²SCAN": -0.75, "PBEsol": -0.71, "LDA": -0.69, "HSE06": -0.84}, "about_the_edges": "Against the vacuum beside each face. The film's own edges are its last filled and first empty levels, wherever in the film they lie. The crystal's edges are those of the bulk, placed by the mean potential at the middle layers' cations, so they leave out surface states and confinement.", "the_film's_own_edges": {"r²SCAN+rVV10": {"top": {"ionisation_energy": 5.67, "electron_affinity": 1.64}, "bottom": {"ionisation_energy": 6.42, "electron_affinity": 2.39}, "gap": 4.03}, "one-shot HSE06": {"top": {"ionisation_energy": 6.35, "electron_affinity": 1.38}, "bottom": {"ionisation_energy": 7.11, "electron_affinity": 2.14}, "gap": 4.97}, "HSE06": {"top": {"ionisation_energy": 6.21, "electron_affinity": 1.44}, "bottom": {"ionisation_energy": 7.05, "electron_affinity": 2.27}, "gap": 4.77}}, "the_crystal's_edges": {"r²SCAN+rVV10": {"top": {"ionisation_energy": 6.08, "electron_affinity": 1.17}, "bottom": {"ionisation_energy": 6.84, "electron_affinity": 1.92}, "gap": 4.91}, "one-shot HSE06": {"top": {"ionisation_energy": 6.83, "electron_affinity": 0.68}, "bottom": {"ionisation_energy": 7.59, "electron_affinity": 1.43}, "gap": 6.15}, "HSE06": {"top": {"ionisation_energy": 6.72, "electron_affinity": 0.66}, "bottom": {"ionisation_energy": 7.56, "electron_affinity": 1.49}, "gap": 6.06}}, "change_in_the_crystal's_ionisation_energy_from_the_bare_film_as_the_faces'_mean": {"r²SCAN+rVV10": -0.32, "one-shot HSE06": -0.32, "HSE06": -0.35, "methods_agree_on_the_sign": "yes"}}, "r²SCAN+rVV10_structure": {"about": "Coordinations are Hoppe's effective ones, with their weighted bond lengths. An anion's charge is Bader's, with its hydrogens'. A face's anions are those down to 1.2 Å under its outer layer of cations.", "space_group_within_0.05_A": "P1", "its_cut_leaves_two_like_faces": false, "the_crystal": {"coordination": 6.8, "bond_A": 2.131, "bader_charge_e": 2.66, "anions": ["4 O on 3 cations at 2.10 Å, -1.32 e", "4 O on 4 cations at 2.17 Å, -1.34 e"]}, "layers_of_cations_from_the_top": {"coordination": [5.1, 6.5, 6.8, 6.8, 6.7, 6.8, 6.2, 4.7], "bond_A": [2.065, 2.123, 2.13, 2.13, 2.13, 2.142, 2.122, 2.046], "bader_charge_e": [2.6, 2.66, 2.66, 2.66, 2.66, 2.64, 2.6, 2.52]}, "spacings_between_them_A": [1.615, 1.912, 1.785, 1.821, 1.836, 1.812, 1.686], "their_changes_from_the_crystal's_percent": [-10.9, 5.4, -1.6, 0.4, 1.3, -0.1, -7.0], "each_face's_anions_and_any_foreign_ones_inside": {"top": ["1 O on 2 cations at 1.97 Å, -1.25 e", "3 O on 3 cations at 2.13 Å, -1.32 e", "1 OH on 2 cations at 2.22 Å, -0.70 e"], "bottom": ["2 O on 2 cations at 2.01 Å, -1.29 e", "2 O on 3 cations at 2.12 Å, -1.33 e"], "inside": ["1 N on 4 cations at 2.14 Å, -1.65 e"]}, "cell_A": [[5.015, 0.0, 0.0], [0.0, 7.258, 0.0], [0.0, 0.0, 28.6]], "fractional_positions": {"H": "0.0899 0.9693 0.7545", "O": "0.8968 0.9721 0.7525; 0.5681 0.4704 0.7238; 0.0642 0.6015 0.7169; 0.4628 0.9925 0.7155; 0.0640 0.2235 0.6855; 0.4552 0.7289 0.6564; 0.9205 0.8544 0.6548; 0.5289 0.2480 0.6523; 0.9288 0.4885 0.6215; 0.5408 0.9889 0.5935; 0.0702 0.1121 0.5913; 0.4628 0.5051 0.5890; 0.0705 0.7490 0.5579; 0.4559 0.2474 0.5297; 0.9246 0.3714 0.5273; 0.5359 0.7648 0.5261; 0.9205 0.0100 0.4953; 0.5391 0.5053 0.4669; 0.0701 0.6316 0.4648; 0.4574 0.0257 0.4616; 0.0758 0.2669 0.4314; 0.4575 0.7669 0.4047; 0.9307 0.8939 0.4023; 0.5385 0.2847 0.3963; 0.9239 0.5255 0.3693; 0.0578 0.1591 0.3357; 0.4500 0.5547 0.3349; 0.0467 0.8060 0.3034; 0.8956 0.4593 0.2753; 0.4197 0.2929 0.2698; 0.4132 0.7967 0.2455", "Hf": "0.7127 0.2144 0.7152; 0.7344 0.7438 0.7120; 0.2522 0.4781 0.6642; 0.2684 0.0007 0.6501; 0.7282 0.7276 0.5947; 0.7304 0.2657 0.5859; 0.2637 0.9906 0.5317; 0.2662 0.5215 0.5241; 0.7305 0.2482 0.4672; 0.7297 0.7831 0.4613; 0.2632 0.5070 0.4060; 0.2733 0.0470 0.3941; 0.7424 0.7691 0.3465; 0.7188 0.3089 0.3268; 0.2875 0.0248 0.2815; 0.2524 0.5677 0.2739", "N": "0.5419 0.0172 0.3334"}}, "notes_on_the_results": {"doubts": ["The bare film that its change counts from is only metastable, 0.27 J/m² over one that has left the phase, in r²SCAN+rVV10."]}, "run_times": ["a crystal's r²SCAN+rVV10 relaxation in VASP, with steps from PET-MAD (12 atoms): 430 s on 8 vCPUs (AMD EPYC).", "a search of the faces with the learned potential PET-MAD, 5 runs (48 to 49 atoms): 256 to 490 s each on 16 vCPUs (AMD EPYC, Intel Xeon).", "a film's r²SCAN+rVV10 relaxation in VASP, with steps from PET-MAD, 6 runs (48 to 49 atoms): 378 to 1,307 s each on 16 vCPUs (AMD EPYC, Intel Xeon).", "relaxations with the learned potential PET-MAD, 6 runs (48 to 49 atoms): 33 to 105 s each on 8 vCPUs (AMD EPYC, Intel Xeon).", "a film's single points in VASP, in r²SCAN+rVV10, r²SCAN, PBEsol and the LDA, with Bader's charges by critic2, 2 runs (48 to 49 atoms): 699 to 724 s each on 16 vCPUs (AMD EPYC).", "a film's one-shot HSE06 single point in VASP, after one in r²SCAN+rVV10, 2 runs (48 to 49 atoms): 461 to 647 s each on 16 vCPUs (AMD EPYC, Intel Xeon).", "a film's HSE06 single point in VASP, after one in r²SCAN+rVV10, 2 runs (48 to 49 atoms): 3,034 to 3,844 s each on 32 vCPUs (Intel Xeon).", "a crystal's single points in VASP, in r²SCAN+rVV10, r²SCAN, PBEsol and the LDA, with Bader's charges by critic2, 2 runs (12 atoms): 183 to 257 s each on 8 vCPUs (AMD EPYC).", "a crystal's one-shot HSE06 single point in VASP, after one in r²SCAN+rVV10, 3 runs (12 atoms): 124 to 227 s each on 8 vCPUs (AMD EPYC).", "a crystal's HSE06 single point in VASP, after one in r²SCAN+rVV10, 3 runs (12 atoms): 583 to 751 s each on 32 vCPUs (AMD EPYC).", "a crystal's r²SCAN+rVV10 relaxation in VASP, with steps from PET-MAD (12 atoms): 473 s on 16 vCPUs (AMD EPYC).", "a crystal's single points in VASP, in r²SCAN+rVV10, r²SCAN, PBEsol and the LDA, with Bader's charges by critic2 (12 atoms): 176 s on 16 vCPUs (AMD EPYC).", "a molecule's r²SCAN+rVV10 relaxation in VASP, and its single points in the other functionals, 2 runs (3 to 4 atoms): 344 to 457 s each on 16 vCPUs (AMD EPYC, Intel Xeon)."]}